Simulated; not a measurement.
{"formula": "Sc2CrFeSi2C", "space_group": "Cm", "property": "relaxed structure and formation energy", "method": {"name": "r²SCAN", "program": "dft", "known_error": "On magnetic metals in our tests, it missed measured formation enthalpies by 0.08 eV per atom and volumes by 2% on average. Its competing phases and elements may have used any of our builds. Put on one zero, their energies agreed within 0.13 meV per atom in nine of ten, but about one magnetic run in fifty ended in another state."}, "notes": ["A learned potential took the relaxation's first steps, and DFT finished it. No distortion of lower symmetry was looked for, except any that an order of spins or orbitals brings, so the crystal may be unstable against one.", "The hull is built from a list of measured and predicted phases of these elements, in the same method. Most of those were relaxed by a learned potential and then loosely by DFT, which in a few left the potential's cell as it was.", "In our tests the cohesive energies of 22 transition metals missed by 0.4 eV per atom on average, and a compound carries its elements' errors in proportion.", "The states at the Fermi level are averaged over about 0.1 eV.", "A label such as Sc1 counts that element's sites, in the structure's order.", "Our list of phases has no other structure of this formula, so none was compared.", "r²SCAN puts the magnetic metals Cr, Fe and Co too low in energy beside many of their compounds, so one that has been made can seem unstable, most of all where that element is among its competing phases. In our tests, the formation energies of CoSb, Co₂P, Zr₂Co, HfCo₂, FeGe, FeSi and Cr₃Si lay about 0.1 to 0.2 eV per atom above measured ones, but those of Pt's alloys with Cr or Fe (CrPt₃, FePt, FePt₃ and Fe₃Pt) lay about as far below.", "r²SCAN can give a metal moments that are too large, or that the real one lacks, and can choose the wrong order."], "values": {"formation_energy_eV_per_atom": -0.556, "energy_above_hull_meV_per_atom": 17, "cohesive_energy_eV_per_atom": 5.29, "band_gap_eV": 0.0, "states_at_fermi_level_per_eV_per_atom": 0.42, "unenhanced_sommerfeld_coefficient_mJ_per_K2_per_mol_of_atoms": 1.0, "density_g_per_cm3": 4.45, "volume_Å3_per_atom": 14.17, "magnetic_order": "antiferromagnetic", "kind_of_order_is_decided_in_this_method": true, "net_moment_μB_per_formula_unit": 0.0, "dimensions_of_bonding": 3, "is_polar": true, "nearest_neighbours_Å": {"Cr–C": 1.82, "Fe–C": 1.83, "Fe–Si": 2.29, "Cr–Si": 2.34, "Sc–C": 2.4}, "neighbours": {"Sc1": "2 C at 2.41 Å (97° apart), 5 Si (2 at 2.83, 1 at 2.89 and 2 at 2.90 Å), 3 Fe (2 at 3.01 and 1 at 3.34 Å), 3 Cr (2 at 3.04 and 1 at 3.14 Å) and 5 Sc (1 at 3.17, 2 at 3.61 and 2 at 3.62 Å)", "Sc2": "2 C at 2.40 Å (98° apart), 5 Si (1 at 2.82, 2 at 2.84 and 2 at 2.95 Å), 3 Cr (2 at 2.99 and 1 at 3.37 Å), 3 Fe (2 at 3.03 and 1 at 3.12 Å) and 5 Sc (1 at 3.17, 2 at 3.61 and 2 at 3.62 Å)", "Cr": "1 C at 1.82 Å, 3 Si (2 at 2.34 and 1 at 2.40 Å), 2 Fe at 2.59 Å and 6 Sc at 2.99 to 3.37 Å", "Fe": "1 C at 1.83 Å, 3 Si (2 at 2.29 and 1 at 2.41 Å), 2 Cr at 2.59 Å and 5 Sc (2 at 3.01, 2 at 3.03 and 1 at 3.12 Å)", "Si1": "2 Fe at 2.29 Å, 1 Cr at 2.40 Å, 1 Si at 2.42 Å and 5 Sc (1 at 2.82, 2 at 2.83 and 2 at 2.95 Å)", "Si2": "2 Cr at 2.34 Å, 1 Fe at 2.41 Å, 1 Si at 2.42 Å and 5 Sc (2 at 2.84, 1 at 2.89 and 2 at 2.90 Å)", "C": "1 Cr at 1.82 Å, 1 Fe at 1.83 Å (Cr–C–Fe 179°) and 4 Sc (2 at 2.40 and 2 at 2.41 Å) [CCrFeSc₄ octahedron, angles 82 to 98°]"}, "shortest_distances_of_other_pairs_Å": {"Cr–Cr": 3.62, "Fe–Fe": 3.62}, "lowest_mixture_of_other_formulas": [{"formula": "ScFe2Si2", "space_group": "Pbcm", "share_of_atoms": 0.357, "formation_energy_eV_per_atom": -0.567, "structure_is_from": "the Materials Project"}, {"formula": "Sc2Cr2C3", "space_group": "C2/m", "share_of_atoms": 0.25, "formation_energy_eV_per_atom": -0.442, "structure_is_by_analogy": true}, {"formula": "Sc2Cr2Si2C", "space_group": "C2/m", "share_of_atoms": 0.25, "formation_energy_eV_per_atom": -0.546, "structure_is_from": "Alexandria"}, {"formula": "ScSi", "space_group": "Cmcm", "share_of_atoms": 0.143, "formation_energy_eV_per_atom": -0.87, "structure_is_from": "the Materials Project"}], "energy_above_that_mixture_meV_per_atom": 17}, "structure": {"cell": {"a": 10.272, "b": 3.617, "c": 6.591, "beta": 125.91}, "sites": [["Sc", "2a", 0, 0, 0], ["Sc", "2a", 0.1317, 0, 0.5715], ["Cr", "2a", 0.3628, 0, 0.2025], ["Fe", "2a", 0.7715, 0, 0.375], ["Si", "2a", 0.4211, 0, 0.6128], ["Si", "2a", 0.7037, 0, 0.9571], ["C", "2a", 0.5657, 0, 0.2867]], "relaxed_in": "r²SCAN", "before_relaxation": {"source": "a calculated one from the Open Quantum Materials Database", "space_group": "Cm", "cell": {"a": 10.304, "b": 3.629, "c": 6.564, "beta": 126.47}, "sites": [["Sc", "2a", 0, 0, 0], ["Sc", "2a", 0.1337, 0, 0.5756], ["Cr", "2a", 0.3664, 0, 0.2027], ["Fe", "2a", 0.7733, 0, 0.376], ["Si", "2a", 0.4179, 0, 0.6072], ["Si", "2a", 0.703, 0, 0.9632], ["C", "2a", 0.5714, 0, 0.2914]]}}, "notes_on_the_results": {"notes": ["The formation energy is relative to hcp Sc (ferromagnetic in r²SCAN, unlike the real metal; the moments lower that metal by about 40 meV per Sc atom), antiferromagnetic bcc Cr, ferromagnetic bcc Fe, diamond Si and graphite."]}, "run_times": {"relaxation_and_ground_state": ["The learned potential PET-OMat, first guess at the structure, which DFT may not use (7 atoms): 9 s on 4 vCPUs (AMD EPYC).", "r²SCAN single point, 2 runs (7 atoms): 14 s (108 k-points, spin-polarised) and 19 s (450 k-points, light settings) on 4 vCPUs (AMD EPYC).", "r²SCAN single point, 21 runs (spin-polarised): from 9 s (7 atoms, 450 k-points, light settings) to 51 s (14 atoms, 270 k-points, light settings) on 16 vCPUs (AMD EPYC), summing to 7.8 min.", "r²SCAN relaxation, 3 runs (spin-polarised): from 24 s (7 atoms, 400 k-points, 6 steps) to 32 s (7 atoms, 360 k-points, 8 steps) on 16 vCPUs (AMD EPYC), summing to 80 s.", "r²SCAN single point, 2 runs (14 atoms, 240 k-points, spin-polarised, light settings): 56 s to 3.6 min each on 16 vCPUs (AMD EPYC).", "r²SCAN single point with band energies (14 atoms, 480 k-points, bands at 314 k-points, spin-polarised): 71 s on 16 vCPUs (AMD EPYC).", "Together these used 4.0 vCPU-hours."]}}